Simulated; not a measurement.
{"formula": "Ba6GaGe2", "space_group": "Immm", "property": "relaxed structure and formation energy", "method": {"name": "r²SCAN", "program": "dft", "known_error": "On alloys and other crystals with few anions or none in our tests, it missed measured formation enthalpies by 0.05 eV per atom and volumes by 1.5% on average. Its competing phases and elements may have used any of our builds. Put on one zero, their energies agreed within 0.13 meV per atom in nine of ten, but about one magnetic run in fifty ended in another state."}, "notes": ["A learned potential took the relaxation's first steps, and DFT finished it. No distortion of lower symmetry was looked for, except any that an order of spins or orbitals brings, so the crystal may be unstable against one.", "The hull is built from a list of measured and predicted phases of these elements, in the same method. Most of those were relaxed by a learned potential and then loosely by DFT, which in a few left the potential's cell as it was.", "The states at the Fermi level are averaged over about 0.1 eV.", "A label such as Ba1 counts that element's sites, in the structure's order.", "The formation energy is relative to bcc Ba, α-Ga and diamond Ge.", "Our list of phases has no other structure of this formula, so none was compared."], "caution": "Some of these results are doubtful; see the notes after them.", "values": {"formation_energy_eV_per_atom": -0.452, "energy_above_hull_meV_per_atom": 86, "cohesive_energy_eV_per_atom": 2.99, "band_gap_eV": 0.0, "states_at_fermi_level_per_eV_per_atom": 0.72, "unenhanced_sommerfeld_coefficient_mJ_per_K2_per_mol_of_atoms": 1.7, "density_g_per_cm3": 4.55, "volume_Å3_per_atom": 42.09, "magnetic_order": "ferromagnetic", "kind_of_order_is_decided_in_this_method": true, "net_moment_μB_per_formula_unit": 2.15, "dimensions_of_bonding": 3, "is_polar": false, "nearest_neighbours_Å": {"Ge–Ge": 2.57, "Ba–Ge": 3.29, "Ba–Ga": 3.6}, "neighbours": {"Ba1": "2 Ge at 3.29 and 4.07 Å, 2 Ga at 3.60 and 3.68 Å and 9 Ba at 4.19 to 4.33 Å", "Ba2": "3 Ge (1 at 3.32 and 2 at 3.42 Å), 10 Ba at 3.75 to 4.49 Å and 1 Ga at 4.05 Å", "Ba3": "3 Ge (2 at 3.43 and 1 at 3.50 Å), 1 Ga at 3.62 Å and 9 Ba at 3.95 to 4.49 Å", "Ga1": "8 Ba (4 at 3.60 and 4 at 3.62 Å)", "Ga2": "8 Ba (4 at 3.68 and 4 at 4.05 Å)", "Ge1": "8 Ba (2 at 3.29, 4 at 3.42 and 2 at 3.50 Å)", "Ge2": "1 Ge at 2.57 Å and 8 Ba (2 at 3.32, 4 at 3.43 and 2 at 4.07 Å)"}, "shortest_distances_of_other_pairs_Å": {"Ga–Ge": 3.73}, "lowest_mixture_of_other_formulas": [{"formula": "Ba2Ge", "space_group": "Pnma", "share_of_atoms": 0.667, "formation_energy_eV_per_atom": -0.64, "structure_is_from": "the Materials Project"}, {"formula": "Ba8Ga7", "space_group": "P2_13", "share_of_atoms": 0.238, "formation_energy_eV_per_atom": -0.468, "structure_is_from": "the Materials Project"}, {"formula": "Ba", "share_of_atoms": 0.095}], "energy_above_that_mixture_meV_per_atom": 86}, "structure": {"cell": {"a": 11.036, "b": 11.705, "c": 11.73}, "sites": [["Ba", "8l", 0, 0.1841, 0.246], ["Ba", "8m", 0.3254, 0, 0.34], ["Ba", "8n", 0.2743, 0.1689, 0], ["Ga", "2a", 0, 0, 0], ["Ga", "2c", 0.5, 0.5, 0], ["Ge", "4g", 0, 0.3189, 0], ["Ge", "4j", 0.5, 0, 0.1095]], "relaxed_in": "r²SCAN", "before_relaxation": {"source": "a calculated one from the Alexandria database", "space_group": "Immm", "cell": {"a": 11.102, "b": 11.758, "c": 11.809}, "sites": [["Ba", "8l", 0, 0.1836, 0.2459], ["Ba", "8m", 0.3251, 0, 0.3382], ["Ba", "8n", 0.2731, 0.169, 0], ["Ga", "2a", 0, 0, 0], ["Ga", "2c", 0.5, 0.5, 0], ["Ge", "4g", 0, 0.319, 0], ["Ge", "4j", 0.5, 0, 0.1092]]}}, "notes_on_the_results": {"notes": ["DFT often gives a metal weak moments that the real one lacks, so this one's may not be real."]}, "run_times": {"relaxation_and_ground_state": ["The learned potential PET-MAD, first guess at the structure, which DFT may not use (18 atoms): 8 s on 4 vCPUs (AMD EPYC).", "r²SCAN single point, 2 runs (18 atoms): 25 s (45 k-points, light settings) and 81 s (16 k-points, spin-polarised) on 4 vCPUs (Intel Xeon).", "r²SCAN single point, 6 runs (spin-polarised, light settings): from 16 s (18 atoms, 72 k-points) to 3.8 min (72 atoms, 16 k-points) on 16 vCPUs, summing to 7.0 min.", "r²SCAN relaxation, 4 runs (spin-polarised): from 60 s (18 atoms, 72 k-points, 5 steps) to 2.8 min (36 atoms, 30 k-points, 7 steps) on 16 vCPUs (Intel Xeon), summing to 6.2 min.", "r²SCAN single point with band energies (18 atoms, 108 k-points, bands at 51 k-points, spin-polarised): 1.7 min on 16 vCPUs (Intel Xeon).", "Together these used 4.1 vCPU-hours."]}}